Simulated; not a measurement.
{"formula": "FeTe6O13", "space_group": "P-1", "property": "band gap", "method": {"name": "HSE06, without phonons or spin–orbit coupling, but for the values that name the coupling", "program": "dft", "known_error": "In our tests on 44 magnetic insulators of 3d metals, HSE06 missed the measured gap, mostly an edge of absorption, by 0.7 eV on average, and was usually too wide."}, "notes": ["Those differ slightly, which adds to the error of any difference between the runs, and can by itself fail a check.", "Excitations within a partly filled d shell can absorb light far below this gap.", "That is with the moments along c, and is only an estimate, since a magnet's band edges may be other states in the two methods.", "Coordinates of k are in the reciprocal axes of the conventional cell.", "The remaining notes are on the crystal's structure and ground state.", "The crystal's structure is within 0.1 Å of space group R-3.", "r²SCAN+U can choose the wrong magnetic order, or give one to a crystal that really has none.", "With a U, an order of the d orbitals can distort a crystal far more than it really does."], "values": {"band_gap_eV": 2.57, "gap_type": "indirect, but nearly direct", "valence_top_at": "zone-boundary point k = (0.5, 0.5, 0)", "conduction_bottom_at": "zone-boundary point k = (0.5, 0.5, 0.5)", "least_direct_gap_eV": 2.58, "least_direct_gap_at": "zone-boundary point k = (0.5, 0.5, 0.5)", "band_gap_with_spin_orbit_eV": 2.51, "sizes_of_the_largest_moments_within_atomic_spheres_μB": {"Fe": 3.49}}, "structure": {"cell": {"a": 8.692, "b": 8.721, "c": 8.731, "alpha": 71.92, "beta": 72.01, "gamma": 72.11}, "sites": [["Fe", "2i", 0.2431, 0.2422, 0.2428], ["Te", "2i", 0.031, 0.9209, 0.3229], ["Te", "2i", 0.0777, 0.6773, 0.9706], ["Te", "2i", 0.1668, 0.4871, 0.5575], ["Te", "2i", 0.3248, 0.0295, 0.9202], ["Te", "2i", 0.4418, 0.8331, 0.5135], ["Te", "2i", 0.4876, 0.5577, 0.1663], ["O", "2i", 0.0441, 0.383, 0.1342], ["O", "2i", 0.101, 0.4224, 0.3973], ["O", "2i", 0.11, 0.8751, 0.8008], ["O", "2i", 0.1257, 0.1986, 0.8887], ["O", "2i", 0.1366, 0.0418, 0.3837], ["O", "2i", 0.1972, 0.699, 0.4453], ["O", "2i", 0.2003, 0.8889, 0.1253], ["O", "2i", 0.3001, 0.5551, 0.8045], ["O", "2i", 0.385, 0.1357, 0.0405], ["O", "2i", 0.3973, 0.1011, 0.422], ["O", "2i", 0.4118, 0.4112, 0.4109], ["O", "2i", 0.4213, 0.3975, 0.1016], ["O", "2i", 0.446, 0.196, 0.6983]], "relaxed_in": "r²SCAN+U (U = 2.5 eV on Fe)", "starting_structure": "a calculated one from the Materials Project"}, "ground_state": {"method": "r²SCAN+U", "program": "dft", "energy_above_hull_meV_per_atom": 2, "band_gap_eV": 2.14, "band_gap_with_spin_orbit_eV": 2.09, "magnetic_order": "antiferromagnetic"}, "notes_on_the_results": {"notes": ["The gap with spin–orbit coupling is HSE06's, less the 0.06 eV that the coupling takes from the gap in r²SCAN+U on this structure.", "The remaining notes are on the crystal's structure and ground state.", "The crystal's relaxation began in space group R-3 with 40 atoms in the primitive cell, and didn't keep that symmetry."]}, "run_times": {"this_property": ["HSE06 single point with band energies (40 atoms, 12 k-points, bands at 10 k-points, spin-polarised): 4.1 min on 32 vCPUs (AMD EPYC).", "PBEsol+U single point, 2 runs (40 atoms, 8 k-points, spin-polarised): 51 to 62 s each on 4 vCPUs (AMD EPYC).", "PBEsol+U search for the lowest filling of the orbitals (40 atoms, 8 k-points, spin-polarised, light settings): 1.9 min on 4 vCPUs (AMD EPYC).", "HSE06 single point with band energies (40 atoms, 12 k-points, bands at 10 k-points, spin-polarised): 23 min on 32 vCPUs (AMD EPYC).", "Together these used 15 vCPU-hours."]}}